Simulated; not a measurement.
{"series": "Ions by the loss of X from WX6, in the gas", "what_changes": "the ligand X", "about": "These values are gathered from the members' own records, and the series may have further members that aren't given here. A pair of members is compared in the methods that have both. The methods disagree on it if two put it in opposite orders, each by more than any stated margin, and it's otherwise too close to tell if one is within that margin. Signs are counted likewise. A percentage is null where the mean size is within the margin. Agreement between methods doesn't show that they're right.", "quantities": [{"quantity": "the threshold at 0 K of dissociative attachment, with the electron on what is lost, in eV", "methods_and_checks": ["A threshold is the least energy that an electron has to bring for the parts at rest, with no barrier or resonance calculated, and a negative one means that the step gives out energy. Single points in PySCF, in a triple-zeta basis with diffuse functions (quadruple zeta for CCSD(T)), on ωB97X-D3(BJ) structures, with a shared spin–orbit shift and, unless the value is vertical, zero-point energy. A member may never have been made. Each ion has the lowest form that any start reached. Other isomers weren't searched for, and may lie lower. Thresholds of attachment aren't checked against measurements."], "members": [{"member": "e⁻ + WH6 → WH5 + H⁻ (X = H)", "ωB97M-V": 1.93, "PBE0-D3(BJ)": 2.09, "r²SCAN-D4": 2.04, "B2GP-PLYP-D3(BJ)": 2.18, "CCSD(T)": 2.04}, {"member": "e⁻ + WMe6 → WMe5 + CH3⁻ (X = Me)", "ωB97M-V": 1.45, "PBE0-D3(BJ)": 1.51, "r²SCAN-D4": 1.5, "B2GP-PLYP-D3(BJ)": 1.6, "CCSD(T)": 1.52}, {"member": "e⁻ + WF6 → WF5 + F⁻ (X = F)", "ωB97M-V": 1.58, "PBE0-D3(BJ)": 1.73, "r²SCAN-D4": 2.13, "B2GP-PLYP-D3(BJ)": 1.71, "CCSD(T)": 1.67}, {"member": "e⁻ + WCl6 → WCl5 + Cl⁻ (X = Cl)", "ωB97M-V": -1.73, "PBE0-D3(BJ)": -1.34, "r²SCAN-D4": -1.11, "B2GP-PLYP-D3(BJ)": -1.2, "CCSD(T)": -1.46}, {"member": "e⁻ + WBr6 → WBr5 + Br⁻ (X = Br)", "ωB97M-V": -2.27, "PBE0-D3(BJ)": -1.81, "r²SCAN-D4": -1.62, "B2GP-PLYP-D3(BJ)": -1.54, "CCSD(T)": -1.98}, {"member": "e⁻ + WI6 → WI5 + I⁻ (X = I)", "note": "CCSD(T) is unsure, since its triples move it by 0.63 eV for this value.", "ωB97M-V": -2.73, "PBE0-D3(BJ)": -2.14, "r²SCAN-D4": -2.06, "B2GP-PLYP-D3(BJ)": -1.74, "CCSD(T)": -2.4}], "agreement": {"margin": 0.05, "all methods": {"on_each_member's_sign": {"agree": 6, "disagree": 0}, "on_each_pair's_order": {"agree": 14, "disagree": 1}}, "PBE0-D3(BJ) against ωB97M-V": {"on_each_member's_sign": {"agree": 6, "disagree": 0}, "on_each_pair's_order": {"agree": 15, "disagree": 0}, "mean_difference": 0.302, "mean_absolute_difference_as_percent_of_the_mean_size": 15.5, "mean_absolute_difference_in_changes_between_members_as_percent_of_their_mean_size": 10.0}, "r²SCAN-D4 against ωB97M-V": {"on_each_member's_sign": {"agree": 6, "disagree": 0}, "on_each_pair's_order": {"agree": 14, "disagree": 1}, "mean_difference": 0.442, "mean_absolute_difference_as_percent_of_the_mean_size": 22.7, "mean_absolute_difference_in_changes_between_members_as_percent_of_their_mean_size": 12.6}, "B2GP-PLYP-D3(BJ) against ωB97M-V": {"on_each_member's_sign": {"agree": 6, "disagree": 0}, "on_each_pair's_order": {"agree": 15, "disagree": 0}, "mean_difference": 0.463, "mean_absolute_difference_as_percent_of_the_mean_size": 23.8, "mean_absolute_difference_in_changes_between_members_as_percent_of_their_mean_size": 16.6}, "CCSD(T) against ωB97M-V": {"on_each_member's_sign": {"agree": 6, "disagree": 0}, "on_each_pair's_order": {"agree": 15, "disagree": 0}, "mean_difference": 0.193, "mean_absolute_difference_as_percent_of_the_mean_size": 9.9, "mean_absolute_difference_in_changes_between_members_as_percent_of_their_mean_size": 5.4}}}, {"quantity": "the threshold at 0 K of dissociative ionisation, in eV", "methods_and_checks": ["A threshold is the least energy that an electron has to bring for the parts at rest, with no barrier or resonance calculated, and a negative one means that the step gives out energy. Single points in PySCF, in a triple-zeta basis with diffuse functions (quadruple zeta for CCSD(T)), on ωB97X-D3(BJ) structures, with a shared spin–orbit shift and, unless the value is vertical, zero-point energy. A member may never have been made. Each ion has the lowest form that any start reached. Other isomers weren't searched for, and may lie lower. The check that follows covers only the members that are marked as within it. On 16 measured thresholds of dissociative ionisation (of halomethanes, three hydrides and three carbonyls), ωB97M-V is off by a mean of 0.25 eV (2.1%), which passes the limit of 3% that was set beforehand, as do its trends."], "members": [{"member": "e⁻ + WH6 → WH5⁺ (rearranged) + H + 2 e⁻ (X = H)", "note": "WH5⁺ has 1 new H–H contact at a bonding distance (0.83 Å). So this value isn't comparable with an intact ion's.", "ωB97M-V": 11.2, "PBE0-D3(BJ)": 11.16, "r²SCAN-D4": 11.29, "B2GP-PLYP-D3(BJ)": 11.22, "CCSD(T)": 11.3}, {"member": "e⁻ + WMe6 → WMe5⁺ + CH3 + 2 e⁻ (X = Me)", "ωB97M-V": 8.1, "PBE0-D3(BJ)": 7.89, "r²SCAN-D4": 7.73, "B2GP-PLYP-D3(BJ)": 8.01, "CCSD(T)": 8.19}, {"member": "e⁻ + WF6 → WF5⁺ + F + 2 e⁻ (X = F)", "ωB97M-V": 14.09, "PBE0-D3(BJ)": 13.96, "r²SCAN-D4": 14.12, "B2GP-PLYP-D3(BJ)": 14.06, "CCSD(T)": 14.12}, {"member": "e⁻ + WCl6 → WCl5⁺ + Cl + 2 e⁻ (X = Cl)", "ωB97M-V": 10.68, "PBE0-D3(BJ)": 10.72, "r²SCAN-D4": 10.79, "B2GP-PLYP-D3(BJ)": 10.71, "CCSD(T)": 10.68}, {"member": "e⁻ + WBr6 → WBr5⁺ + Br + 2 e⁻ (X = Br)", "ωB97M-V": 9.52, "PBE0-D3(BJ)": 9.67, "r²SCAN-D4": 9.72, "B2GP-PLYP-D3(BJ)": 9.68, "CCSD(T)": 9.56}, {"member": "e⁻ + WI6 → WI5⁺ + I + 2 e⁻ (X = I)", "note": "The triplet of WI5⁺ lies too close to its singlet to be sure of its spin.", "ωB97M-V": 8.4, "PBE0-D3(BJ)": 8.63, "r²SCAN-D4": 8.59, "B2GP-PLYP-D3(BJ)": 8.59, "CCSD(T)": 8.32}], "agreement": {"margin": 0.05, "all methods": {"on_each_member's_sign": {"agree": 6, "disagree": 0}, "on_each_pair's_order": {"agree": 15, "disagree": 0}}, "PBE0-D3(BJ) against ωB97M-V": {"on_each_member's_sign": {"agree": 6, "disagree": 0}, "on_each_pair's_order": {"agree": 15, "disagree": 0}, "mean_difference": 0.00667, "mean_absolute_difference_as_percent_of_the_mean_size": 1.3, "mean_absolute_difference_in_changes_between_members_as_percent_of_their_mean_size": 7.9}, "r²SCAN-D4 against ωB97M-V": {"on_each_member's_sign": {"agree": 6, "disagree": 0}, "on_each_pair's_order": {"agree": 15, "disagree": 0}, "mean_difference": 0.0417, "mean_absolute_difference_as_percent_of_the_mean_size": 1.6, "mean_absolute_difference_in_changes_between_members_as_percent_of_their_mean_size": 8.5}, "B2GP-PLYP-D3(BJ) against ωB97M-V": {"on_each_member's_sign": {"agree": 6, "disagree": 0}, "on_each_pair's_order": {"agree": 15, "disagree": 0}, "mean_difference": 0.0467, "mean_absolute_difference_as_percent_of_the_mean_size": 0.8, "mean_absolute_difference_in_changes_between_members_as_percent_of_their_mean_size": 5.0}, "CCSD(T) against ωB97M-V": {"on_each_member's_sign": {"agree": 6, "disagree": 0}, "on_each_pair's_order": {"agree": 15, "disagree": 0}, "mean_difference": 0.03, "mean_absolute_difference_as_percent_of_the_mean_size": 0.5, "mean_absolute_difference_in_changes_between_members_as_percent_of_their_mean_size": 3.0}}}, {"quantity": "the threshold at 0 K of dissociative attachment, with the electron on what remains, in eV", "methods_and_checks": ["A threshold is the least energy that an electron has to bring for the parts at rest, with no barrier or resonance calculated, and a negative one means that the step gives out energy. Single points in PySCF, in a triple-zeta basis with diffuse functions (quadruple zeta for CCSD(T)), on ωB97X-D3(BJ) structures, with a shared spin–orbit shift and, unless the value is vertical, zero-point energy. A member may never have been made. Each ion has the lowest form that any start reached. Other isomers weren't searched for, and may lie lower. Thresholds of attachment aren't checked against measurements."], "members": [{"member": "e⁻ + WH6 → WH5⁻ + H (X = H)", "ωB97M-V": 1.2, "PBE0-D3(BJ)": 1.34, "r²SCAN-D4": 1.42, "B2GP-PLYP-D3(BJ)": 1.39, "CCSD(T)": 1.36}, {"member": "e⁻ + WMe6 → WMe5⁻ + CH3 (X = Me)", "ωB97M-V": 0.48, "PBE0-D3(BJ)": 0.64, "r²SCAN-D4": 0.66, "B2GP-PLYP-D3(BJ)": 0.74, "CCSD(T)": 0.6}, {"member": "e⁻ + WF6 → WF5⁻ + F (X = F)", "note": "CCSD(T) is unsure, since its triples move it by 0.60 eV for this value.", "ωB97M-V": 2.57, "PBE0-D3(BJ)": 2.71, "r²SCAN-D4": 3.29, "B2GP-PLYP-D3(BJ)": 2.79, "CCSD(T)": 2.62}, {"member": "e⁻ + WCl6 → WCl5⁻ + Cl (X = Cl)", "note": "CCSD(T) is unsure, since its triples move it by 0.90 eV for this value.", "ωB97M-V": -1.72, "PBE0-D3(BJ)": -1.12, "r²SCAN-D4": -0.67, "B2GP-PLYP-D3(BJ)": -0.96, "CCSD(T)": -1.39}, {"member": "e⁻ + WBr6 → WBr5⁻ + Br (X = Br)", "note": "ωB97M-V is 0.49 eV from CCSD(T) for this value, so the main value is unsure. CCSD(T) is unsure, since its triples move it by 0.97 eV for this value.", "ωB97M-V": -2.77, "PBE0-D3(BJ)": -1.95, "r²SCAN-D4": -1.53, "B2GP-PLYP-D3(BJ)": -1.59, "CCSD(T)": -2.27}, {"member": "e⁻ + WI6 → WI5⁻ + I (X = I)", "note": "ωB97M-V is 0.64 eV from CCSD(T) for this value, so the main value is unsure. CCSD(T) is unsure, since its triples move it by 1.02 eV for this value.", "ωB97M-V": -3.78, "PBE0-D3(BJ)": -2.79, "r²SCAN-D4": -2.56, "B2GP-PLYP-D3(BJ)": -2.17, "CCSD(T)": -3.14}], "agreement": {"margin": 0.05, "all methods": {"on_each_member's_sign": {"agree": 6, "disagree": 0}, "on_each_pair's_order": {"agree": 15, "disagree": 0}}, "PBE0-D3(BJ) against ωB97M-V": {"on_each_member's_sign": {"agree": 6, "disagree": 0}, "on_each_pair's_order": {"agree": 15, "disagree": 0}, "mean_difference": 0.475, "mean_absolute_difference_as_percent_of_the_mean_size": 22.8, "mean_absolute_difference_in_changes_between_members_as_percent_of_their_mean_size": 14.7}, "r²SCAN-D4 against ωB97M-V": {"on_each_member's_sign": {"agree": 6, "disagree": 0}, "on_each_pair's_order": {"agree": 15, "disagree": 0}, "mean_difference": 0.772, "mean_absolute_difference_as_percent_of_the_mean_size": 37.0, "mean_absolute_difference_in_changes_between_members_as_percent_of_their_mean_size": 18.8}, "B2GP-PLYP-D3(BJ) against ωB97M-V": {"on_each_member's_sign": {"agree": 6, "disagree": 0}, "on_each_pair's_order": {"agree": 15, "disagree": 0}, "mean_difference": 0.703, "mean_absolute_difference_as_percent_of_the_mean_size": 33.7, "mean_absolute_difference_in_changes_between_members_as_percent_of_their_mean_size": 22.9}, "CCSD(T) against ωB97M-V": {"on_each_member's_sign": {"agree": 6, "disagree": 0}, "on_each_pair's_order": {"agree": 15, "disagree": 0}, "mean_difference": 0.3, "mean_absolute_difference_as_percent_of_the_mean_size": 14.4, "mean_absolute_difference_in_changes_between_members_as_percent_of_their_mean_size": 9.3}}}]}